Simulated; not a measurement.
{"formula": "CaCuP4O12", "space_group": "C2/c", "property": "altermagnetism and spin splitting", "method": {"name": "r²SCAN+U (U = 3 eV on Cu)", "program": "dft", "known_error": "Its classing of a given order agreed with a second analysis for all 137 antiferromagnets in our tests, and r²SCAN overstated the largest splitting by 40% in the one metal that we set against photoemission (Yang et al., arXiv:2405.12575)."}, "notes": ["These values belong to the calculated collinear order, which may well not be the real one, and another order would have others.", "A mean splitting is over a k-mesh with points where symmetry allows no splitting, which in our tests made it typically 5% too low, and can hide most of a small one.", "The remaining notes are on the crystal's structure and ground state.", "In our tests on ten oxides and oxychlorides of divalent Cu, the gap in r²SCAN with a U missed measured ones by 0.4 eV on average, and was from 1.0 too narrow to 0.4 too wide.", "r²SCAN+U can choose the wrong magnetic order, or give one to a crystal that really has none."], "structure": {"cell": {"a": 12.216, "b": 8.676, "c": 9.731, "beta": 117.63}, "sites": [["Ca", "4e", 0, 0.5534, 0.25], ["Cu", "4c", 0.25, 0.25, 0], ["P", "8f", 0.0061, 0.2184, 0.4704], ["P", "8f", 0.1917, -0.0023, 0.6907], ["O", "8f", 0.0432, 0.3595, 0.4193], ["O", "8f", 0.0495, 0.2332, 0.9211], ["O", "8f", 0.087, 0.1199, 0.1785], ["O", "8f", 0.1234, 0.1063, 0.5431], ["O", "8f", 0.2147, 0.4081, 0.8395], ["O", "8f", 0.241, 0.0825, 0.8382]], "relaxed_in": "r²SCAN+U (U = 3 eV on Cu)", "starting_structure": "a calculated one from the Materials Project"}, "values": {"is_altermagnet": true, "largest_spin_moment_within_a_sphere_μB": 0.8, "wave_type": "d", "mean_splitting_in_the_top_1_eV_of_filled_states_eV": 0.017, "mean_splitting_in_the_bottom_1_eV_of_empty_states_eV": 0.003, "largest_splitting_in_those_filled_states_eV": 0.108, "is_clearly_below_other_sorts_of_order": false, "best_other_order_less_best_altermagnet_meV_per_magnetic_atom": 0.0}, "ground_state": {"method": "r²SCAN+U", "program": "dft", "energy_above_hull_meV_per_atom": 10, "magnetic_order": "antiferromagnetic"}, "notes_on_the_results": {"notes": ["In the calculated order, spins are opposed in all of the Cu–Cu pairs at 5.78 Å and in all at 6.52 Å. The real crystal's pattern can be another.", "It is an altermagnet, of d-wave type. No translation or inversion takes one spin's atoms to the other's, but a twofold rotation does. So the two spins' bands are split, with a sign that changes across two surfaces through Γ. Of the orders that were searched, the best that isn't an altermagnet lies within 0.5 meV per Cu of it, which is too close to rank. That compares the best order of each sort on the structure and k-points of the search's rougher runs, and so leaves out what each gains by relaxing. An order that alternates from cell to cell is no altermagnet. For each of the 5 distinct ways to double the cell, the one that is most like this order was also run, with no atom moved from this order's own relaxed structure. The lowest of those, which alternates across the (1 1 −1) planes, lies 1.7 meV per Cu higher. The energy that is given for the best other order counts the lowest of the doubled cells too.", "The splittings leave out spin–orbit coupling, and are between each band and the same band of the other spin at its k-point. The largest splitting found in the top 1 eV of the filled states is 0.11 eV, between −0.75 and −0.64 eV from the valence top, at the zone-boundary point k = (0.5, 0.5, 0). Bands are paired in order of energy, which understates a splitting where they cross. Here k is in the reciprocal axes of the conventional cell."]}, "run_times": {"this_property": ["r²SCAN+U single point, 6 runs (spin-polarised): from 34 s (36 atoms, 4×4×4 k-mesh) to 85 s (72 atoms, 32 k-points) on 16 vCPUs (AMD EPYC), summing to 5.9 min."]}}